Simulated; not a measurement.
{"formula": "SrLaAl3O7", "space_group": "Cmm2", "property": "dielectric response", "method": {"name": "r²SCAN perturbation theory, at 0 K", "program": "dft", "known_error": "In our tests against measurements, in r²SCAN, electronic permittivities of main-group and closed-shell compounds were typically 4% too high (65 crystals), and static ones under 20 were 4% off (85, mostly measured at room temperature)."}, "notes": ["The indices and the reflectance, at normal incidence, hold well below the gap and above the vibrations, and the polarisability is by Clausius and Mossotti's relation. A single permittivity is a mean over directions, and the single index and the reflectance follow from the mean electronic permittivity. The principal indices are listed lowest first, and the birefringence is their spread.", "Tensors have x along a and y in the plane of a and b, and a Born tensor is that of the atom at its site's listed position, with a row for each direction of the field. An element's sites are numbered in the structure's order.", "The listed frequencies are harmonic, at Γ and transverse, with each degenerate set given once. Stability away from Γ wasn't calculated.", "The static permittivity is for a cell that keeps its shape, so it leaves out any part from a piezoelectric strain.", "The remaining notes are on the crystal's structure and ground state.", "The gap in r²SCAN is typically 20 to 30% too narrow, by our tests."], "values": {"static_permittivity": 10.2, "electronic_permittivity": 3.1, "ionic_permittivity": 7.13, "refractive_index": 1.76, "principal_refractive_indices": [1.743, 1.761, 1.781], "birefringence": 0.037, "reflectance_below_the_gap": 0.076, "electronic_polarisability_Å3_per_formula_unit": 16.0, "static_permittivity_tensor": [[10.4, 0, 0], [0, 12.1, 0], [0, 0, 8.21]], "electronic_permittivity_tensor": [[3.04, 0, 0], [0, 3.17, 0], [0, 0, 3.1]], "born_charges_e": [{"site": "Sr", "mean": 2.47, "tensor": [[2.73, 0, -0.12], [0, 2.36, 0], [-0.17, 0, 2.32]]}, {"site": "La", "mean": 3.88, "tensor": [[3.21, 0, 0], [0, 4.54, -0.02], [0, 0.01, 3.88]]}, {"site": "Al1", "mean": 2.67, "tensor": [[3.01, -0.17, 0], [-0.3, 2.62, 0], [0, 0, 2.4]]}, {"site": "Al2", "mean": 2.45, "tensor": [[2.22, 0, -0.17], [0, 2.4, 0], [0.1, 0, 2.73]]}, {"site": "Al3", "mean": 2.49, "tensor": [[2.28, 0, 0], [0, 2.49, 0.15], [0, -0.06, 2.69]]}, {"site": "O1", "mean": -1.98, "tensor": [[-1.57, 0, 0], [0, -2.49, 0], [0, 0, -1.87]]}, {"site": "O2", "mean": -2.06, "tensor": [[-2.03, 0, 0], [0, -1.94, 0], [0, 0, -2.2]]}, {"site": "O3", "mean": -2.09, "tensor": [[-2.0, 0, 0.24], [0, -2.02, 0], [0.26, 0, -2.24]]}, {"site": "O4", "mean": -2.12, "tensor": [[-1.57, 0, 0], [0, -2.48, -0.38], [0, -0.38, -2.29]]}, {"site": "O5", "mean": -1.97, "tensor": [[-2.18, 0.04, -0.35], [0.04, -1.79, 0.23], [-0.34, 0.23, -1.92]]}, {"site": "O6", "mean": -1.91, "tensor": [[-1.85, 0.2, 0.02], [0.22, -2.06, -0.14], [0.11, -0.19, -1.8]]}], "infrared_active_frequencies_cm-1": [79, 91, 121, 124, 126, 144, 149, 151, 177, 179, 188, 204, 204, 211, 219, 229, 240, 257, 265, 278, 282, 290, 296, 317, 331, 335, 353, 355, 373, 386, 420, 420, 424, 480, 493, 496, 584, 587, 593, 597, 600, 632, 664, 669, 748, 752, 754, 762, 778, 787, 795, 801, 815, 834, 889, 937], "permittivity_that_each_adds": [0.04, 0.02, 0.03, 1.17, 0.71, 0.54, 0.0, 0.25, 0.0, 0.05, 0.49, 0.57, 0.14, 0.12, 0.0, 0.37, 0.11, 0.09, 0.01, 0.15, 0.09, 0.08, 0.08, 0.01, 0.05, 0.0, 0.01, 0.23, 0.49, 0.31, 0.0, 0.02, 0.01, 0.0, 0.02, 0.0, 0.03, 0.01, 0.0, 0.04, 0.04, 0.0, 0.0, 0.05, 0.04, 0.1, 0.14, 0.0, 0.15, 0.16, 0.07, 0.0, 0.0, 0.0, 0.0, 0.03], "other_optical_frequencies_cm-1": [68, 92, 190, 201, 224, 248, 304, 383, 391, 544, 632, 769, 843], "highest_polar_longitudinal_frequency_cm-1": 960}, "structure": {"cell": {"a": 11.126, "b": 11.202, "c": 5.23}, "sites": [["Sr", "4d", 0.161, 0, 0], ["La", "4e", 0, 0.3363, 0.0176], ["Al", "4c", 0.25, 0.25, 0.5092], ["Al", "4d", 0.357, 0, 0.547], ["Al", "4e", 0, 0.1431, 0.4715], ["O", "2a", 0, 0, 0.3463], ["O", "2b", 0, 0.5, 0.6904], ["O", "4d", 0.3664, 0, 0.215], ["O", "4e", 0, 0.1496, 0.8021], ["O", "8f", 0.1238, 0.2134, 0.3189], ["O", "8f", 0.2082, 0.3742, 0.6951]], "relaxed_in": "r²SCAN", "starting_structure": "a calculated one from the Materials Project"}, "ground_state": {"method": "r²SCAN", "program": "dft", "energy_above_hull_meV_per_atom": 2, "magnetic_order": "none"}, "notes_on_the_results": {"notes": ["Of the 7.13 that the ions add to the mean permittivity, 1.17 comes from the vibration at 124 cm⁻¹ (kinetic energy 65% Sr, 22% O and 13% Al) and 0.71 from that at 126 cm⁻¹ (57% La, 25% O and 16% Al). The polar vibrations' mean frequency, weighted by what each adds and taken over inverse squares, is 180 cm⁻¹.", "The lowest optical vibration's kinetic energy is 66% La and 29% Sr, and the highest one's 77% O and 23% Al."]}, "run_times": {"this_property": ["r²SCAN DFPT Γ-point phonons, permittivity and Born charges with their ground state (24 atoms, 24 k-points, further k-points of its own for the field's response): 52 s on 16 vCPUs (AMD EPYC)."]}}